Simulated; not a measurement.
{"formula": "CsCdInTe3", "space_group": "C2/c", "property": "relaxed structure and ground state", "method": {"name": "rev-vdW-DF2", "program": "VASP 6.6.1", "in_general": "The crystal is relaxed with density functional theory in VASP, a plane-wave PAW code, using rev-vdW-DF2, a nonlocal van der Waals functional, with spin. DFT starts from a learned potential's guess (PET-MAD or PET-OMat) where that lies near the starting structure, and from the starting structure too where the guess goes far. A few collinear magnetic orders are tried wherever a moment survives, and the relaxation keeps the starting symmetry unless such an order lowers it. All this is at 0 K, for perfectly ordered crystals, without zero-point energy, spin–orbit coupling or a Hubbard U. VASP gives the energies, forces and stresses, and our own optimiser moves the atoms and the cell, with the stress corrected for the finite cutoff.", "caveats": ["Spin–orbit coupling, which is left out, may narrow this gap. In our tests on 257 tellurides, pooled over methods from PBE and r²SCAN to hybrids and G₀W₀, it took 0.2 eV off the gap in the median, and up to 0.6."]}, "values": {"volume_Å3_per_atom": 40.56, "density_g_per_cm3": 5.07, "formation_energy_eV_per_atom": -0.619, "band_gap_eV": 1.17, "least_direct_gap_eV": 1.17, "magnetic_order": "none"}, "structure": {"cell": {"a": 12.63, "b": 12.633, "c": 24.61, "beta": 97.4}, "sites": [["Cs", "8f", 0.0819, 0.312, 0.0764], ["Cs", "8f", 0.1681, 0.0624, 0.4238], ["Cd", "4e", 0, 0.4388, 0.25], ["Cd", "4e", 0, 0.9365, 0.25], ["Cd", "8f", 0.2488, 0.3123, 0.7498], ["In", "8f", 0.0324, 0.3122, 0.878], ["In", "8f", 0.2177, 0.062, 0.6217], ["Te", "8f", 0.0741, 0.187, 0.5503], ["Te", "8f", 0.0951, 0.0749, 0.1786], ["Te", "8f", 0.1191, 0.4494, 0.679], ["Te", "8f", 0.131, 0.3009, 0.3218], ["Te", "8f", 0.155, 0.1752, 0.8206], ["Te", "8f", 0.1755, 0.4364, 0.9498]], "relaxed_in": "rev-vdW-DF2", "starting_structure": "a measured one from the Crystallography Open Database", "before_relaxation": {"space_group": "C2/c", "cell": {"a": 12.523, "b": 12.517, "c": 24.441, "beta": 97.38}, "sites": [["Cs", "8f", 0.0813, 0.3122, 0.0762], ["Cs", "8f", 0.1681, 0.0627, 0.4238], ["Cd", "4e", 0, 0.4395, 0.25], ["Cd", "4e", 0, 0.9357, 0.25], ["Cd", "8f", 0.2478, 0.3127, 0.75], ["In", "8f", 0.0321, 0.3124, 0.8782], ["In", "8f", 0.218, 0.0625, 0.6221], ["Te", "8f", 0.0756, 0.1875, 0.552], ["Te", "8f", 0.0979, 0.0718, 0.1795], ["Te", "8f", 0.1172, 0.4477, 0.6793], ["Te", "8f", 0.1331, 0.3033, 0.3205], ["Te", "8f", 0.1525, 0.1774, 0.8206], ["Te", "8f", 0.1746, 0.4374, 0.9479]]}}, "measured": ["Measured at an unlisted temperature: a = 12.523 Å, b = 12.517 Å, c = 24.441 Å and β = 97.38° (Li et al., Chemistry of Materials, 2013; COD 4001777). The relaxed volume is 2.5% larger. In the measured cell, the relaxed fractional coordinates put every atom within 0.06 Å of its measured place."], "notes_on_the_results": {"notes": ["Relaxed CsCdInTe₃: space group C2/c, 48 atoms in the primitive cell, 40.56 Å³ per atom, 5.07 g/cm³", "Neighbours: Cs1 and Cs2 have 8 Te (6 at 3.81 to 3.92 and 2 at 4.49 to 4.53 Å) and 2 Cs at 4.46 to 4.47 Å. Cd1, Cd2 and Cd3 have 4 Te at 2.82 to 2.85 Å [CdTe₄ tetrahedron, angles 104 to 120°]. In1 and In2 have 4 Te at 2.81 to 2.84 Å [InTe₄ tetrahedron, angles 104 to 121°]. Te1 and Te6 have 2 In at 2.83 to 2.84 Å (104° apart) and 4 Cs (2 at 3.81 and 2 at 4.49 to 4.53 Å). Te2, Te3, Te4 and Te5 have 1 In at 2.81 to 2.82 Å, 2 Cd at 2.82 to 2.85 Å and 2 Cs at 3.90 to 3.92 Å.", "Formation energy: −0.619 eV per atom, from bcc Cs (space group Im-3m), hcp Cd (space group P6_3/mmc), tetragonal In (space group I4/mmm) and trigonal Te (space group P3_121).", "Magnetism: no moments survive from a start with parallel spins.", "Band gap (rev-vdW-DF2): 1.17 eV, direct, at Γ. Spin–orbit coupling, which is left out, may narrow this gap. In our tests on 257 tellurides, pooled over methods from PBE and r²SCAN to hybrids and G₀W₀, it took 0.2 eV off the gap in the median, and up to 0.6."]}, "run_times": {"this_calculation": ["The learned potential PET-MAD, first guess at the structure, which DFT may not use (48 atoms): 14 s on 4 vCPUs (AMD EPYC).", "VASP, rev-vdW-DF2 single point (48 atoms, 4 k-points, spin-polarised, light settings): 15 min on 32 vCPUs (AMD EPYC).", "The learned potential PET-OMat, finite-difference Hessian to precondition DFT's relaxation, 2 runs (48 atoms): 15 to 18 s each on 4 vCPUs (AMD EPYC).", "VASP, rev-vdW-DF2 relaxation, 2 runs (48 atoms): 47 min (4 k-points, 4 steps) and 64 min (15 k-points, 3 steps) on 32 vCPUs (AMD EPYC).", "VASP, rev-vdW-DF2 single point with band energies (48 atoms, 9 k-points, bands at 54 k-points): 2.2 h on 32 vCPUs (AMD EPYC).", "Together these used 138 vCPU-hours."]}}